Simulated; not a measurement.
{"formula": "Rb2CaPuO6", "space_group": "Fm-3m", "property": "electric field gradients and quadrupole couplings", "method": {"name": "r²SCAN", "program": "dft", "known_error": "In our tests on 74 crystals, 83 quadrupole couplings of various elements lay typically 10% from the measured ones, and within 25% four times in five, though small ones can be far off."}, "notes": ["The gradients are for atoms at rest. Vzz is the tensor's principal value of largest size. A coupling is the size of eQVzz/h, for the isotope's tabulated quadrupole moment Q (Stone, IAEA, INDC(NDS)-0833, 2021).", "Spin–orbit coupling is left out, which can move the gradients at and beside Pu. In our tests it moved some heavy elements' by next to nothing, and Bi's in Bi₂Se₃ by over half.", "The remaining notes are on the crystal's structure and ground state.", "The ground state's two gaps alone don't show whether spin–orbit coupling has inverted the bands.", "Where empty 5f levels set the gap, that in r²SCAN can be far narrower than a hybrid functional's, and we haven't tested it against measurement.", "With spin–orbit coupling a gap in r²SCAN is usually too narrow, unless the bands are inverted, so it needn't be nearer the real one than the gap without."], "structure": {"cell": {"a": 8.636}, "sites": [["Rb", "8c", 0.25, 0.25, 0.25], ["Ca", "4a", 0, 0, 0], ["Pu", "4b", 0.5, 0.5, 0.5], ["O", "24e", 0.2725, 0, 0]], "relaxed_in": "r²SCAN", "starting_structure": "a calculated one from the Alexandria database"}, "values": {"sites": {"Rb": {"Vzz_1e21_V_per_m2": 0.0}, "Ca": {"Vzz_1e21_V_per_m2": 0.0}, "Pu": {"Vzz_1e21_V_per_m2": 0.0}, "O": {"Vzz_1e21_V_per_m2": 5.28, "asymmetry": 0.0, "Vzz_axis": "along ⟨100⟩ (towards a neighbouring Pu)", "isotope": "17O", "quadrupole_coupling_size_MHz": 3.27, "highest_NQR_line_MHz": 0.98}}}, "ground_state": {"method": "r²SCAN", "program": "dft", "energy_above_hull_meV_per_atom": 44, "magnetic_order": "none"}, "notes_on_the_results": {"notes": ["Among the atoms of O, Vzz lies along 3 different directions.", "By Löwdin's projections, O's p orbital along the axis of Vzz holds 1.49 electrons, and the two across it 1.63 each on average. These counts move charge from anions to cations, so they compare only between sites with like neighbours, and to about 0.03 electron. In our tests an imbalance of under 0.2 electron followed the gradient poorly."]}, "run_times": {"this_property": ["r²SCAN single point with electric field gradients (10 atoms, 6×6×6 k-mesh): 13 s on 4 vCPUs (Intel Xeon).", "r²SCAN single point (10 atoms, 6×6×6 k-mesh): 9 s on 4 vCPUs (Intel Xeon).", "Together these used 88 vCPU-seconds."]}}